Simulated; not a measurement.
{"formula": "CsBr", "space_group": "Pm-3m", "property": "the gap in a hybrid whose share of exact exchange follows the crystal's screening", "method": {"name": "a dielectric-dependent hybrid, starting from the crystal as relaxed in r²SCAN+rVV10", "program": "dft", "run_in": "DD-r²SCANH with spin–orbit coupling", "in_general": "DD-r²SCANH is r²SCAN with a share 1/ε∞ of exact exchange at every range. Elements beyond Ni bring spin–orbit coupling, except beside some lanthanides. Zero-point motion, narrowing wide gaps by up to 1 eV, is omitted. Allowing for both, over 39 solids (Riemelmoser et al., 2026, Nat. Commun. 17, 8323) its mean error was 0.1 eV for gaps under 4.5 eV and 0.4 above. HSE06 rivals it only below 2 eV. The DFT code gives the permittivity and the levels, and our own scripts find the band edges among them.", "caveats": ["This hybrid has no fitted number, but its authors chose r²SCAN as its base by agreement with measured band gaps, and this crystal may have been among those compared."]}, "notes": ["That share is the inverse of the electronic permittivity, which by perturbation theory in r²SCAN is 2.95."], "structure": {"cell": {"a": 4.261}, "sites": [["Cs", "1a", 0, 0, 0], ["Br", "1b", 0.5, 0.5, 0.5]], "relaxed_in": "r²SCAN+rVV10", "starting_structure": "a measured one from the Crystallography Open Database"}, "values": {"band_gap_by_DD-r²SCANH_in_eV": 7.28, "excess_of_the_least_direct_gap_over_the_band_gap_by_DD-r²SCANH_in_eV": 0, "electronic_permittivity_by_r²SCAN": 2.95}, "notes_on_the_results": {"notes": ["The DFT code calculated the crystal as relaxed in r²SCAN+rVV10, with no atom moved, in the dielectric-dependent hybrid DD-r²SCANH, which here is r²SCAN with 33.9% exact exchange at every range.", "Band gap in DD-r²SCANH, with spin–orbit coupling: 7.28 eV, direct, at Γ. Without the coupling the band gap is 7.48 eV."]}, "run_times": {"this_calculation": ["r²SCAN DFPT permittivity and Born charges with their ground state (2 atoms, 108 k-points, 144-point k-mesh for the field's response in a reduced basis): 25 s on 4 vCPUs (Intel Xeon Platinum 8488C).", "r²SCAN-based global hybrid single point with band energies (2 atoms, 54 k-points, bands at 3 k-points): 21 s on 16 vCPUs (AMD EPYC).", "r²SCAN+SOC single point with band energies (2 atoms, 5×5×5 k-mesh, with a search for the band edges over many further k-points): 5 s on 4 vCPUs (AMD EPYC).", "r²SCAN-based global hybrid+SOC single point (2 atoms, 54 k-points): 9 s on 16 vCPUs (Intel Xeon).", "Together these used 10 vCPU-minutes."]}}